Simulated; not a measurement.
{"formula": "Hg3CdSe4", "space_group": "I-42m", "property": "band gap", "method": {"name": "HSE06, without phonons or spin–orbit coupling, but for the values that name the coupling", "program": "dft"}, "notes": ["The change that spin–orbit coupling makes to the gap is from HSE06 made self-consistent with it.", "The gap with the coupling is the one to compare with measurement.", "In our tests on 16 gaps under 4 eV, HSE06 with the coupling was 0.2 eV narrower than measured on average, and it can be 1 eV narrower in an ionic crystal."], "caution": "Some of these results are doubtful; see the notes after them.", "structure": {"cell": {"a": 6.133, "c": 12.273}, "sites": [["Hg", "2a", 0, 0, 0], ["Hg", "4d", 0, 0.5, 0.25], ["Cd", "2b", 0, 0, 0.5], ["Se", "8i", 0.2486, 0.2486, 0.3757]], "relaxed_in": "r²SCAN+rVV10", "starting_structure": "a calculated one from the Alexandria database"}, "values": {"band_gap_eV": 0.23, "gap_type": "direct", "valence_top_at": "Γ", "conduction_bottom_at": "Γ", "least_direct_gap_eV": 0.23, "band_gap_with_spin_orbit_eV": 0.11, "least_direct_gap_with_spin_orbit_eV": 0.11}, "ground_state": {"method": "r²SCAN+rVV10", "program": "dft", "energy_above_hull_meV_per_atom": 22, "band_gap_eV": 0.0, "band_gap_with_spin_orbit_eV": 0.0, "magnetic_order": "none"}, "notes_on_the_results": {"notes": ["In so narrow a gap the coupling may have inverted the bands, which this calculation doesn't check.", "The remaining notes are on the crystal's structure and ground state.", "The ground state's bands, in r²SCAN+rVV10, touch or overlap only slightly, and that functional can close a real gap."], "on_the_method": {"known_error": "In our tests on 27 semiconductors to which it gave under 1 eV, HSE06 missed the measured gap by 0.2 eV on average."}}, "run_times": {"this_property": ["HSE06 single point (8 atoms, 75 k-points): 27 s on 16 vCPUs (AMD EPYC).", "HSE06 single point with band energies, 2 runs (8 atoms, 75 k-points, bands at 3 k-points): 52 to 54 s each on 16 vCPUs (AMD EPYC).", "HSE06+SOC single point (8 atoms, 75 k-points): 3.4 min on 16 vCPUs (AMD EPYC).", "HSE06+SOC single point with band energies, 2 runs (8 atoms, 75 k-points, bands at 3 k-points): 4.6 to 5.3 min each on 32 vCPUs (AMD EPYC).", "Together these used 6.8 vCPU-hours."]}}